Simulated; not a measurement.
{"formula": "Ag2InF6", "space_group": "P2_1/c", "property": "Bader charges", "method": {"name": "r²SCAN, with Bader's analysis of the density", "program": "our DFT code", "known_error": "In our tests on over 100 crystals, our DFT code's and VASP's mean charges of an element differed by 0.01 e in the median, and by about 0.3 e at most, in perchlorates, where our DFT code's match a calculation with all the electrons."}, "notes": ["A Bader charge is not an oxidation state: in a salt it's usually smaller, and in an alloy it also counts how the atoms share the space.", "Our own script averages the atoms' charges, and gives any maximum of the density on a bond between two like atoms of a non-metal or metalloid to those atoms.", "Electrons between the atoms, as in an electride, count as an atom's unless the density has a maximum there.", "The remaining notes are on the crystal's structure and ground state.", "Without a U, r²SCAN can turn an insulating oxide or halide with moments into a metal.", "r²SCAN can give a metal moments that are too large, or that the real one lacks, and can choose the wrong order."], "caution": "The crystal's structure or ground state is in some doubt; see the notes after the results.", "values": {"mean_charges_e": {"Ag": 1.07, "In": 2.17, "F": -0.72}, "mean_basin_volumes_Å3": {"Ag": 17.6, "In": 11.3, "F": 15.3}}, "structure": {"cell": {"a": 5.787, "b": 5.429, "c": 10.761, "beta": 121.48}, "sites": [["Ag", "4e", 0.3223, 0.0689, 0.8053], ["In", "2a", 0, 0, 0], ["F", "4e", 0.0133, 0.1454, 0.1866], ["F", "4e", 0.2806, 0.7638, 0.6327], ["F", "4e", 0.3425, 0.1918, 0.0429]], "relaxed_in": "r²SCAN", "starting_structure": "a calculated one from the Alexandria database"}, "ground_state": {"method": "r²SCAN", "program": "our DFT code", "energy_above_hull_meV_per_atom": 59, "magnetic_order": "ferromagnetic", "kind_of_order_is_decided_in_this_method": false}, "notes_on_the_results": {"notes": ["The basins leave out 4% of the cell, where the density is under 0.001 electrons per bohr³.", "The remaining notes are on the crystal's structure and ground state.", "Another structure of this formula, one from Alexandria in space group P4_2/mnm, lies 32 meV per atom below the crystal.", "The magnetic order is undecided, since the lowest states are too close to rank with confidence."]}, "run_times": {"this_property": ["Our DFT code, r²SCAN single point with Bader charges (18 atoms, 336 k-points, spin-polarised): 58 s on 16 vCPUs (AMD EPYC)."]}}